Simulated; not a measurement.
{"formula": "AgCo2F12", "space_group": "P-1", "property": "one free layer's structure and bands, and the energy to peel it off the crystal", "method": {"name": "r²SCAN+U+rVV10 (U = 2.3 eV on Co), with HSE06 for the gap that is marked so", "program": "dft", "known_error": "Layers with moments or a Hubbard U are all but untested against measurement, and in our tests of r²SCAN+rVV10 on others its exfoliation energies lay within the wide scatter of measurements for three crystals and 35% under the one measurement for a fourth, the gaps of 11 monolayers were on average a fifth narrower than tunnelling spectra give on a substrate (which itself narrows them), and the ionisation energies of three dichalcogenides were within 0.15 eV of the usual values on a substrate, so that with the narrow gaps their affinities came out 0.4 to 0.6 eV too large, while wide-gap BN's ionisation energy was 1.5 eV too small. Those tests were all without HSE06."}, "notes": ["Here k is in the reciprocal vectors of the layer's cell.", "The layer's gap and levels depend on the Hubbard U, and on the program: in our tests on three such layers, two programs' gaps differed by 0.03 to 0.5 eV.", "The layer's values leave out spin–orbit coupling.", "The free layer keeps the order of spins that it has within the crystal, and no other was tried.", "The shortest contact between the crystal's layers is F–F.", "The layer was relaxed with about 14 Å of vacuum between its images, keeping its symmetry, and wasn't tested for distortions or unstable vibrations. Its cell is converged to about 0.3% by its stress, with any steps made between relaxations in fixed cells.", "The space group and the ground state are the bulk crystal's, as are the sizes of the errors in the later notes, though their warnings about the method hold for the layer too.", "The remaining notes are on the crystal's structure and ground state.", "r²SCAN+U+rVV10 can choose the wrong magnetic order, or give one to a crystal that really has none."], "caution": "Some of these results are doubtful; see the notes after them.", "values": {"exfoliation_energy_meV_per_Å2": 17.9, "exfoliation_energy_meV_per_atom": 26, "layer_band_gap_eV": 0.8, "layer_gap_is_direct": true, "layer_least_direct_gap_within_one_spin_eV": 0.97, "layer_valence_top_at": "k = (0.5, −0.5)", "layer_conduction_bottom_at": "k = (0.5, −0.5)", "layer_band_gap_hse06_eV": 1.88, "layer_ionisation_energy_eV": 10.28, "layer_electron_affinity_eV": 9.48, "layer_magnetic_order": "ferrimagnetic", "layer_net_moment_μB_per_formula_unit": 9.0, "layer_thickness_between_outermost_nuclei_Å": 7.37, "layer_strain_when_freed_percent": {"least": -0.5, "greatest": 0.1}, "layer_spacing_in_the_crystal_Å": 8.2, "shortest_contact_between_layers_Å": 2.77}, "structure": {"free_layer": {"layer_group_in_its_standard_setting": "p-1", "cell": {"a": 4.752, "b": 5.186, "gamma": 116.79}, "columns": ["element", "x", "y", "height_Å", "moment_within_its_sphere_μB"], "atoms": [["Ag", 0.0, 0.0, 0.0, -0.32], ["Co", 0.6645, 0.3807, -2.357, 3.13], ["Co", 0.3355, 0.6193, 2.357, 3.13], ["F", 0.9216, 0.5199, -3.685, 0.4], ["F", 0.3587, 0.0798, -3.067, 0.39], ["F", 0.492, 0.6139, -2.308, 0.35], ["F", 0.8758, 0.18, -1.677, -0.03], ["F", 0.9883, 0.6787, -1.032, 0.02], ["F", 0.4365, 0.226, -0.478, 0.02], ["F", 0.5635, 0.774, 0.478, 0.02], ["F", 0.0117, 0.3213, 1.032, 0.02], ["F", 0.1242, 0.82, 1.677, -0.03], ["F", 0.508, 0.3861, 2.308, 0.35], ["F", 0.6413, 0.9202, 3.067, 0.39], ["F", 0.0784, 0.4801, 3.685, 0.4]], "relaxed_in": "r²SCAN+U+rVV10 (U = 2.3 eV on Co)"}, "bulk_crystal": {"cell": {"a": 4.77, "b": 5.219, "c": 8.527, "alpha": 75.63, "beta": 89.27, "gamma": 62.56}, "sites": [["Ag", "1a", 0, 0, 0], ["Co", "2i", 0.2184, 0.5237, 0.7142], ["F", "2i", 0.1845, 0.2503, 0.2796], ["F", "2i", 0.1989, 0.2536, 0.9435], ["F", "2i", 0.1975, 0.261, 0.6302], ["F", "2i", 0.28, 0.741, 0.8748], ["F", "2i", 0.2974, 0.7469, 0.5526], ["F", "2i", 0.3514, 0.7173, 0.2037]], "relaxed_in": "r²SCAN+U+rVV10 (U = 2.3 eV on Co)", "starting_structure": "a guess, made by putting other elements into another crystal's structure, and relaxing or resizing it with learned potentials"}}, "ground_state": {"method": "r²SCAN+U+rVV10", "program": "dft", "energy_above_hull_meV_per_atom": 49, "magnetic_order": "ferrimagnetic", "kind_of_order_is_decided_in_this_method": false}, "notes_on_the_results": {"notes": ["The edges of the layer's gap belong to opposite spins.", "Where the edges lie is less sure than the gap, since other valleys may come close.", "In HSE06, by the DFT code, at the same positions and without spin–orbit coupling, the layer's gap is 1.88 eV. The crystal's gap in HSE06 is 1.84 eV.", "The remaining notes are on the crystal's structure and ground state.", "The magnetic order is undecided, since the lowest states are too close to rank with confidence.", "The gap depends on the order: in r²SCAN+U+rVV10 and on the same k-points, another state, with opposed spins and no net moment, has a gap that is 0.07 eV wider.", "The crystal has moments on Ag, which has no U, and in our tests on such compounds the gap in r²SCAN+U+rVV10 was typically a third of HSE06's."]}, "run_times": {"this_property": ["r²SCAN+U+rVV10 single point, 8 runs (15 atoms, spin-polarised): from 17 s to 22 s (both of those: 210 k-points) on 16 vCPUs (AMD EPYC), summing to 2.5 min.", "r²SCAN+U+rVV10 relaxation in a fixed cell, 5 runs (15 atoms, 42 k-points, spin-polarised, cell with vacuum): from 24 s to 37 s (both of those: 6 steps) on 16 vCPUs (AMD EPYC), summing to 2.6 min.", "r²SCAN+U+rVV10 single point with band energies, 2 runs (15 atoms, 42 k-points, spin-polarised, cell with vacuum): 58 s (bands at 52 k-points) and 73 s (bands at 153 k-points) on 16 vCPUs (AMD EPYC).", "HSE06 single point with band energies, 2 runs (15 atoms, spin-polarised): 37 s (48 k-points, bands at 4 k-points) and 61 s (20 k-points, bands at 6 k-points, cell with vacuum) on 16 vCPUs (AMD EPYC).", "Together these used 2.4 vCPU-hours."]}}